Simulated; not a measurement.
{"formula": "Sc6WO12", "space_group": "R-3", "property": "Raman spectrum", "method": {"name": "harmonic modes at Γ, from force constants, Born charges and Raman tensors by perturbation theory in r²SCAN, with Placzek's formula for a powder's areas at 532 nm and 300 K, off resonance", "program": "The DFT code, with our own scripts for the modes, their symmetries and their areas", "known_error": "In our tests on 40 insulators, half of 110 measured Raman lines were met within 1.4%, and nine in ten within 7%; the line of largest area was the one that is measured strongest in 8 of 10 crystals (whose spectra we took from memory), and no efficiency was set against a measured one."}, "notes": ["Strongest means of largest area. Widths aren't calculated, and a narrow line may stand taller.", "The values leave out spin–orbit coupling.", "The remaining notes are on the crystal's structure and ground state.", "In a wide-gap oxide of Ti, V, Nb, Ta, Mo or W, the gap in r²SCAN is typically 0 to 15% below the measured edge of absorption, by our tests."], "structure": {"cell": {"a": 9.242, "c": 8.728}, "sites": [["Sc", "18f", 0.0331, 0.2498, 0.639], ["W", "3a", 0, 0, 0], ["O", "18f", 0.0243, 0.1847, 0.8796], ["O", "18f", 0.0242, 0.2169, 0.3945]], "relaxed_in": "r²SCAN", "starting_structure": "a calculated one from the Materials Cloud three-dimensional crystals database, as copied in the data set Massive Atomic Diversity"}, "values": {"lines_allowed_by_symmetry": 18, "strongest_line_cm-1": 840, "strongest_line_percent_of_area": 23, "strongest_line_efficiency_1e-9_per_cm_per_sr": 240, "total_efficiency_1e-9_per_cm_per_sr": 1000, "lines": [{"frequency_cm-1": 154, "symmetry": "Eg", "area_percent_of_strongest": 26, "kinetic_energy_and_motion": "Sc 74%, O 26%"}, {"frequency_cm-1": 226, "symmetry": "Eg", "area_percent_of_strongest": 22, "kinetic_energy_and_motion": "Sc 65%, O 35%"}, {"frequency_cm-1": 357, "symmetry": "Eg", "area_percent_of_strongest": 29, "kinetic_energy_and_motion": "O 86%"}, {"frequency_cm-1": 376, "symmetry": "Ag", "area_percent_of_strongest": 51, "kinetic_energy_and_motion": "O 92%"}, {"frequency_cm-1": 384, "symmetry": "Eg", "area_percent_of_strongest": 38, "kinetic_energy_and_motion": "O 64%, Sc 36%; stretches Sc–O"}, {"frequency_cm-1": 429, "symmetry": "Eg", "area_percent_of_strongest": 55, "kinetic_energy_and_motion": "O 56%, Sc 44%; stretches Sc–O"}, {"frequency_cm-1": 475, "symmetry": "Eg", "area_percent_of_strongest": 25, "kinetic_energy_and_motion": "O 84%, Sc 16%"}, {"frequency_cm-1": 840, "symmetry": "Ag", "area_percent_of_strongest": 100, "kinetic_energy_and_motion": "O 99%; stretches W–O and Sc–O"}], "other_lines_cm-1": [181, 222, 264, 266, 349, 455, 495, 566, 611], "optical_modes_by_where_symmetry_allows_them": {"Raman": "9Ag + 9Eg", "infrared": "9Au + 9Eu"}, "mean_electronic_permittivity": 4.82}, "ground_state": {"method": "r²SCAN", "program": "dft", "energy_above_hull_meV_per_atom": 0, "magnetic_order": "none"}, "notes_on_the_results": {"notes": ["Of the 18 lines, 8 are described in full, and 1 of the highest isn't listed at all. What is described has about 79% of the area, and takes in the 8 strongest.", "A separate calculation of its harmonic spectrum, by frozen waves, found no imaginary mode at its own wavevectors."]}, "run_times": {"this_property": ["r²SCAN DFPT Γ-point phonons, permittivity and Born charges with their ground state (19 atoms, 54 k-points, 96-point k-mesh for the field's response in a reduced basis): 4.8 min on 16 vCPUs (AMD EPYC).", "r²SCAN DFPT Raman tensors and χ⁽²⁾ with their ground state (19 atoms, 3×3×3 k-mesh, 4×4×4 k-mesh for the field's response in a reduced basis): 3.8 min on 16 vCPUs (AMD EPYC).", "Together these used 2.3 vCPU-hours."]}}